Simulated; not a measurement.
{"material": "NbPS", "space_group": "Immm (71)", "method": "Plane-wave PAW DFT in our DFT code, on a perfect, fully ordered crystal, which may really be disordered, or stable only at another pressure or temperature. The main method, r²SCAN, relaxed it at 0 K within its space group, and searched its primitive cell for a lower electronic or magnetic state. Its Fermi surface is in r²SCAN, PBEsol, LAK (the meta-GGA of Lebeda, Aschebrock and Kümmel), HSE06 and r²SCAN with spin–orbit coupling, all from that structure and any moments, with no further search. Spin–orbit coupling is left out unless it's named. The interpolated bands were cut into sheets at a row of energies, for a thermal mean at 295 K, and Chambers's formula was summed over the electrons' semiclassical orbits on them, without magnetic breakdown. Except in any section on phonons, the scattering isn't calculated. Every state is assumed to have either the same mean free path λ or the same relaxation time, whose size then cancels from the weak-field Hall coefficient.", "definitions": "The Hall tensor R is that of E = (R B) × J, and is negative for electrons. Its mean is a third of its trace. The Hall density is 1/|eR|, from that mean, and counts the carriers only for a single round pocket. ρλ is the resistivity times an equal path, and its mean is that of the mean conductivity. The Hall mobility is the size of the mean R over the mean resistivity, so in an anisotropic metal it mixes directions. It's left out where the anisotropy is extreme, or puts it above the mobility for every choice of axes. The ballistic conductance is per area of the named plane. x lies along a, y in the plane of a and b, and z at right angles to both.", "tests": "Our tests, as shares of a Hall tensor's largest component (or of 0.5e-10 m³/C, if that is more), for assumed scattering: in the main method, finer meshes and sheets moved about 4,000 metals' tensors at 0 K by a median 0.3%, about one in 100 by over 10%, and the worst by 56%. Our own sum over the triangles stands in for the orbits where the usual sheets failed, where ρλ differs over tenfold between directions, or where the tensors at 0 and 295 K lie very far apart. In PBEsol, VASP with BoltzTraP2 repeated 131 cells of up to 8 atoms within a median 2.5% for equal paths and 5% for equal times, though a tenth were over about 20% off, and the worst 73%. The finer settings moved the mean transverse magnetoresistance at 100 T nm by a median 0.3% of itself and up to 20%, where it's over 0.001%. HSE06's k-mesh is twice as coarse as the others', and neither it nor the phonons' meshes were tested.", "lab_check": "Our Hall coefficients missed their lab check, which was fixed beforehand for equal paths. In 15 nonmagnetic compounds at room temperature, two of them silicides and none an aluminide, the main method's differed from the measured ones by a median 59%, with one sign wrong, and 5 of 14 elements' signs were wrong too. For equal times the compounds' differed by 57%, with no sign wrong. With the phonons' own scattering they differed by 39%, with no sign wrong, in the 14 that gave a value. Most of the measurements are of films or were read off figures, and three doubtful ones were left out. Other studies of three of our worst misses, which we looked for only afterwards, differ from those used by up to tenfold and lie nearer to ours, so these figures may overstate our errors up to twofold.", "doubts": ["Some of these results are doubtful; see the notes after them."], "with_the_phonons'_scattering": "Its phonons weren't calculated, so its stability is unchecked too.", "Hall_coefficient_at_295_K_for_assumed_scattering_1e-10_m3_C": {"r²SCAN": {"equal_mean_free_paths": {"field along a": 1.74, "field along b": -13.7, "field along c": -2.25, "mean": -4.75}, "equal_relaxation_times": {"field along a": 0.882, "field along b": -7.89, "field along c": -3.5, "mean": -3.5}}, "PBEsol": {"equal_mean_free_paths": {"field along a": -1.86, "field along b": -16.3, "field along c": -2.31, "mean": -6.81}, "equal_relaxation_times": {"field along a": -0.212, "field along b": -10.8, "field along c": -3.35, "mean": -4.79}}, "LAK": {"equal_mean_free_paths": {"field along a": 3.16, "field along b": -13.1, "field along c": -2.1, "mean": -4.0}, "equal_relaxation_times": {"field along a": 0.634, "field along b": -7.3, "field along c": -3.58, "mean": -3.41}}, "HSE06": {"equal_mean_free_paths": {"field along a": -0.016, "field along b": -22.0, "field along c": -3.35, "mean": -8.47}, "equal_relaxation_times": {"field along a": 1.21, "field along b": -10.7, "field along c": -4.04, "mean": -4.5}}, "r²SCAN with spin–orbit coupling": {"equal_mean_free_paths": {"field along a": 2.17, "field along b": -14.1, "field along c": -2.25, "mean": -4.71}, "equal_relaxation_times": {"field along a": 1.3, "field along b": -8.29, "field along c": -3.56, "mean": -3.52}}}, "its_mean_for_equal_paths": {"sign": "All 5 methods with a value have it negative, though they share that assumption.", "range_across_methods_1e-10_m3_C": 4.47, "as_percent_of_their_mean_size": 78.0}, "from_that_mean": {"r²SCAN": {"sign": "as of electrons", "Hall_density_1e22_per_cm3": 1.31, "Hall_density_per_atom": 0.215, "Hall_mobility_for_each_nm_of_path_cm2_V_s": 2.09}, "PBEsol": {"sign": "as of electrons", "Hall_density_1e22_per_cm3": 0.916, "Hall_density_per_atom": 0.15, "Hall_mobility_for_each_nm_of_path_cm2_V_s": 3.36}, "LAK": {"sign": "as of electrons", "Hall_density_1e22_per_cm3": 1.56, "Hall_density_per_atom": 0.255, "Hall_mobility_for_each_nm_of_path_cm2_V_s": 1.69}, "HSE06": {"sign": "as of electrons", "Hall_density_1e22_per_cm3": 0.737, "Hall_density_per_atom": 0.12, "Hall_mobility_for_each_nm_of_path_cm2_V_s": 2.94}, "r²SCAN with spin–orbit coupling": {"sign": "as of electrons", "Hall_density_1e22_per_cm3": 1.32, "Hall_density_per_atom": 0.216, "Hall_mobility_for_each_nm_of_path_cm2_V_s": 2.05}}, "by_band_in_r²SCAN_for_equal_paths": {"about": "The bands near the Fermi level, upwards in energy, but for those with next to no part. Two that a screw axis sticks together on a face of the zone count as one.", "bands": [{"percent_of_the_conductivity": 38.7, "part_of_the_mean_Hall_coefficient_1e-10_m3_C": 1.69}, {"percent_of_the_conductivity": 53.2, "part_of_the_mean_Hall_coefficient_1e-10_m3_C": -3.59}, {"percent_of_the_conductivity": 8.1, "part_of_the_mean_Hall_coefficient_1e-10_m3_C": -2.85}]}, "magnetoresistance": {"about": "The rise of the resistivity in a field, in % and to no finer than 0.001, for equal paths. It depends only on the field times the path. A mean is over fields and currents along x, y and z. These values have no lab check.", "transverse_mean": {"r²SCAN": {"100 T nm": 1.3, "1000 T nm": 46.0}, "PBEsol": {"100 T nm": 1.7, "1000 T nm": 55.0}, "LAK": {"100 T nm": 1.2, "1000 T nm": 43.0}, "HSE06": {"100 T nm": 1.3, "1000 T nm": 46.0}, "r²SCAN with spin–orbit coupling": {"100 T nm": 1.2, "1000 T nm": 45.0}}, "longitudinal_mean": {"r²SCAN": {"100 T nm": 0.41, "1000 T nm": 10.0}, "PBEsol": {"100 T nm": 0.52, "1000 T nm": 12.0}, "LAK": {"100 T nm": 0.37, "1000 T nm": 9.7}, "HSE06": {"100 T nm": 0.33, "1000 T nm": 9.3}, "r²SCAN with spin–orbit coupling": {"100 T nm": 0.33, "1000 T nm": 9.9}}, "in_r²SCAN_at_100_T_nm": {"field along x": {"current along x": 0.15, "current along y": 0.97, "current along z": 2.6}, "field along y": {"current along x": 0.41, "current along y": 0.24, "current along z": 2.2}, "field along z": {"current along x": 0.63, "current along y": 0.98, "current along z": 0.83}}}, "Fermi_surface": {"r²SCAN": {"rho_lambda_1e-16_ohm_m2": {"along a": 18.3, "along b": 18.4, "along c": 44.1, "mean": 22.8}, "mean_speed_1e5_m_s": 3.44, "ballistic_conductance_1e15_S_m2": {"(001)": 0.193, "(100)": 0.359, "(010)": 0.35, "(110)": 0.38, "(101)": 0.354, "(011)": 0.347, "(111)": 0.377}}, "PBEsol": {"rho_lambda_1e-16_ohm_m2": {"along a": 17.9, "along b": 15.2, "along c": 38.4, "mean": 20.3}, "mean_speed_1e5_m_s": 3.13, "ballistic_conductance_1e15_S_m2": {"(001)": 0.23, "(100)": 0.377, "(010)": 0.414, "(110)": 0.423, "(101)": 0.371, "(011)": 0.407, "(111)": 0.418}}, "LAK": {"rho_lambda_1e-16_ohm_m2": {"along a": 17.7, "along b": 19.9, "along c": 49.6, "mean": 23.6}, "mean_speed_1e5_m_s": 3.69, "ballistic_conductance_1e15_S_m2": {"(001)": 0.174, "(100)": 0.363, "(010)": 0.327, "(110)": 0.374, "(101)": 0.356, "(011)": 0.324, "(111)": 0.37}}, "HSE06": {"rho_lambda_1e-16_ohm_m2": {"along a": 22.3, "along b": 21.5, "along c": 79.0, "mean": 28.8}, "mean_speed_1e5_m_s": 4.43, "ballistic_conductance_1e15_S_m2": {"(001)": 0.124, "(100)": 0.296, "(010)": 0.298, "(110)": 0.31, "(101)": 0.288, "(011)": 0.287, "(111)": 0.304}}, "r²SCAN with spin–orbit coupling": {"rho_lambda_1e-16_ohm_m2": {"along a": 18.3, "along b": 18.6, "along c": 45.6, "mean": 23.0}, "mean_speed_1e5_m_s": 3.38, "ballistic_conductance_1e15_S_m2": {"(001)": 0.188, "(100)": 0.358, "(010)": 0.347, "(110)": 0.377, "(101)": 0.352, "(011)": 0.344, "(111)": 0.374}}}, "at_0_K": {"Hall_coefficient_1e-10_m3_C": {"r²SCAN": {"equal_mean_free_paths": {"field along a": 3.44, "field along b": -13.2, "field along c": -2.17, "mean": -3.99}, "equal_relaxation_times": {"field along a": 1.47, "field along b": -7.84, "field along c": -3.58, "mean": -3.31}}}, "largest_change_of_a_component_with_finer_meshes_and_sheets_in_r²SCAN": {"equal_mean_free_paths": {"1e-10_m3_C": 0.028, "percent_of_the_largest_component": 0.2}, "equal_relaxation_times": {"1e-10_m3_C": 0.024, "percent_of_the_largest_component": 0.3}}}, "copper_calculated_likewise": {"Hall_coefficient_at_295_K_1e-10_m3_C": {"with_the_phonons'_scattering": {"r²SCAN": -0.399, "PBEsol": -0.389, "RPBE": -0.477}, "equal_mean_free_paths": {"r²SCAN": -0.357, "PBEsol": -0.358, "LAK": -0.35, "HSE06": -0.375}, "equal_relaxation_times": {"r²SCAN": -0.452, "PBEsol": -0.453, "LAK": -0.444, "HSE06": -0.472}}, "transverse_magnetoresistance_at_100_T_nm_percent": {"r²SCAN": 0.027, "PBEsol": 0.027, "LAK": 0.027, "HSE06": 0.028}}, "structure_in_r²SCAN": {"conventional_cell": {"lengths_A": [3.4888, 4.7147, 11.92], "angles_deg": [90.0, 90.0, 90.0]}, "primitive_vectors_A": [[-1.7444, 2.3573, 5.96], [1.7444, -2.3573, 5.96], [1.7444, 2.3573, -5.96]], "fractional_sites": [["Nb", 0.3769, 0.3769, 0.0], ["Nb", 0.6231, 0.6231, 0.0], ["P", 0.2377, 0.0, 0.2377], ["P", 0.7623, 0.0, 0.7623], ["S", 0.2136, 0.7136, 0.5], ["S", 0.7864, 0.2864, 0.5]]}, "notes_on_the_results": {"doubts": ["In r²SCAN its ρλ differs 2.4-fold between directions, so a polycrystal's Hall coefficient can lie far from this mean."]}, "run_times": ["r²SCAN relaxation of the crystal, with a search for lower electronic states, in our DFT code (6 atoms): 674 s on 32 vCPUs (AMD EPYC 9755).", "r²SCAN Fermi sheets at 295 K, with their orbits in a magnetic field, in our DFT code (6 atoms): 167 s on 16 vCPUs (AMD EPYC).", "r²SCAN Fermi sheets at 0 K, with their orbits in a magnetic field, in our DFT code, 2 runs (6 atoms): 32 to 85 s each on 16 vCPUs (AMD EPYC).", "PBEsol Fermi sheets at 295 K, with their orbits in a magnetic field, in our DFT code (6 atoms): 173 s on 16 vCPUs (AMD EPYC).", "LAK Fermi sheets at 295 K, with their orbits in a magnetic field, in our DFT code (6 atoms): 241 s on 16 vCPUs (Intel Xeon).", "HSE06 Fermi sheets at 295 K, with their orbits in a magnetic field, in our DFT code (6 atoms): 208 s on 16 vCPUs (Intel Xeon).", "r²SCAN with spin–orbit coupling Fermi sheets at 295 K, with their orbits in a magnetic field, in our DFT code (6 atoms): 540 s on 16 vCPUs (Intel Xeon)."]}